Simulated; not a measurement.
{"formula": "P2SeO7", "space_group": "Pa-3", "property": "elastic stiffness", "method": {"name": "r²SCAN, from the stresses under strains of about 1% with the atoms relaxed, at 0 K", "program": "dft", "known_error": "In our tests of r²SCAN on semiconductors and insulators without moments, the bulk modulus was typically 6% from the measured one (167 crystals), and the shear modulus 4%, mostly too high (57)."}, "notes": ["The constants are the independent ones, in Voigt's notation.", "The first three moduli are a polycrystal's, as Hill's means of Reuss's and Voigt's bounds, and they give the sound speeds and the Debye temperature. The hydrostatic bulk modulus is a single crystal's, in the limit of zero pressure. The minimum conductivity is Cahill's estimate of what vibrations alone would carry in the same solid fully disordered, at high temperature, and isn't the crystal's.", "An elastically stable crystal can still have unstable vibrations.", "The remaining notes are on the crystal's structure and ground state.", "The gap in r²SCAN is typically 20 to 30% too narrow, by our tests."], "caution": "Some of these results are doubtful; see the notes after them.", "structure": {"cell": {"a": 8.154}, "sites": [["P", "8c", 0.3876, 0.3876, 0.3876], ["Se", "4a", 0, 0, 0], ["O", "4b", 0.5, 0.5, 0.5], ["O", "24d", 0.0462, 0.7141, 0.3903]], "relaxed_in": "r²SCAN", "starting_structure": "a calculated one from the Open Quantum Materials Database"}, "values": {"bulk_modulus_GPa": 73.7, "shear_modulus_GPa": 23.8, "young_modulus_GPa": 64.4, "poisson_ratio": 0.35, "elastically_stable": true, "elastic_constants_GPa": {"C11": 155, "C12": 33.0, "C44": 11.1}, "density_g_per_cm3": 3.1, "hydrostatic_bulk_modulus_GPa": 73.7, "bulk_modulus_bounds_GPa": [73.7, 73.7], "shear_modulus_bounds_GPa": [16.5, 31.1], "universal_anisotropy_index": 4.4, "bulk_over_shear_modulus": 3.1, "young_moduli_along_x_y_z_GPa": [143, 143, 143], "linear_compressibilities_along_x_y_z_per_TPa": [4.52, 4.52, 4.52], "longitudinal_sound_speed_km_per_s": 5.83, "transverse_sound_speed_km_per_s": 2.77, "mean_sound_speed_km_per_s": 3.12, "debye_temperature_K": 389, "minimum_lattice_thermal_conductivity_W_per_m_K": 1.1}, "ground_state": {"method": "r²SCAN", "program": "dft", "energy_above_hull_meV_per_atom": 114, "magnetic_order": "none"}, "notes_on_the_results": {"notes": ["The crystal is so anisotropic that its polycrystal's shear modulus, and what follows from that, is only a rough guide."]}, "run_times": {"this_property": ["r²SCAN relaxation in a fixed cell for the elastic constants, 3 runs (40 atoms, 32 k-points): from 9 s (1 step) to 52 s (7 steps) on 16 vCPUs (AMD EPYC), summing to 95 s."]}}